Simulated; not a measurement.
{"fragment": "C2H5", "formula": "C2H5", "covered_by": "N(CH3)2*, 5 in the cell, or 4.5 a nm²", "face": "Mo(110)", "about": "Part of a network of reactions for the thermal atomic layer deposition of Mo on itself. The slab was cut from the crystal at rev-vdW-DF2's lattice (a = 3.149 Å), and is 6.7 Å thick, with its lowest 50% of atoms held. In rev-vdW-DF2's tests of this slab with Cl, CO and an adatom, a finer k-mesh than the energies' moved an energy of adsorption by up to 0.03 eV (1.5%), a wider cell (where the site was the same) by 0.02 eV (0.8%), and more held layers by 0.02 eV (0.9%), where the percentages are of those energies' mean size. ", "method": "Plane-wave PAW DFT in our DFT code. rev-vdW-DF2 made the structures and vibrations, from starts that learned potentials proposed, and r²SCAN+rVV10, optB88-vdW and RPBE are single points on those structures. optB88-vdW is close kin to rev-vdW-DF2, so their agreement shows little. RPBE has no dispersion, so it binds large fragments too weakly, to the slab and to each other. A star marks what is adsorbed. Energies are electronic, with no zero-point energy unless they say so. PET-MAD ran with D3 dispersion. The slab is Mo64, with its lowest 32 atoms held, in a cell of 1.12 nm² by 25 Å, with a dipole correction. Its k-mesh is 2×2 shifted for structures and 3×3 for energies, which are extrapolated from a Gaussian smearing of 0.2 eV. Each energy had a search for lower electronic states. rev-vdW-DF2's also tested for a magnet, and the other methods have spin only where it found one. In a bond or a structure the slab's atoms are marked (s) and the layer's (l), and z is from the slab's highest atom under the layer alone. Atoms count as bonded within 1.22 times the sum of their covalent radii plus 0.1 Å, and hollows of different stacking aren't told apart. Wavenumbers are with the slab held still, so by the reduced mass the stretch of a bond to one of its atoms is too low, by up to about half where that atom is much the lighter. The layer is held still too, so the stretch of a heavy atom's bond to one of its light atoms can be several times too low. The layer's copies are spectators, and whatever the equation names is added to them. Every structure has that same count, which stay whole on the slab but are arranged anew, and its energy is taken against the layer alone, as its own search arranged it, which needn't be the lowest way. What is added can squeeze the spectators into the rest of a small cell, which can cost more than on a wide face at this coverage. Only a metal atom that is added, bare or in a complex, may bond to spectators, and not if one of its ligands is their like. Any other bond to one counts as another species, and so as another step. Whether such a layer would form, or last at a process's temperature, isn't tested here.", "the_layer_alone_in_rev-vdW-DF2": {"copies_by_their_bonds": {"N to 2 Mo": 3, "H to 1 Mo; N to 2 Mo": 2}}, "known_errors": ["Against 9 binding energies of H, O and small molecules on Ru, Rh and Ir, derived from measurements, the mean absolute error was 0.33 eV (29% of the mean size) in rev-vdW-DF2, 0.49 (43%) in r²SCAN+rVV10, 0.33 (29%) in optB88-vdW and 0.29 (25%) in RPBE. In rev-vdW-DF2, all of them were too strong. RPBE's error is mostly that of NH₃ and two alkanes, which it binds too weakly or not at all. In rev-vdW-DF2, 7 differences between them of over 0.2 eV (0.61 on average) were 25% off, and 100% had the right sign. So rev-vdW-DF2 missed our pass mark (0.2 eV and 25%, with differences under 50% off and 85% right in sign). Trends between faces are barely tested. No measured case had a halogen, a precursor or a large ligand, or was on Mo or a compound.", "That check is of clean faces. Among spectators only two values were checked, water's binding among O on Ru and CO's barrier to burning among O on Rh (with 0.44 of a layer, against the measured 0.5), and the mean absolute error was 0.18 eV (20% of the mean size) in rev-vdW-DF2, 0.33 (37%) in r²SCAN+rVV10, 0.18 (21%) in optB88-vdW and 0.27 (30%) in RPBE. These are too few for a pass.", "A lower arrangement may exist. A fragment that is no step's reactant has seldom had such a start.", "Of 161 random states and tops on covered faces, a search twice as long from another seed found one lower by over 0.1 eV for 29 (18%), by 1.12 eV at most, and only a higher one for 25. It found one for 1 of the 2 that had none.", "In 14 random cases with no spin in the narrower cells, VASP's r²SCAN+rVV10 gave the saddles' heights over their two ends within 0.008 eV of this program's on average (1.0% of their mean size), and 0.04 eV at worst."], "search": "The learned potential PET-MAD relaxed 72 starts, and then 32 changes to the lowest. Some were set aside, as a spectator broke up (18 starts); it broke up (1 start). Another learned potential relaxed the lowest again. DFT relaxed 3 of the proposed structures.", "reaction": "2 CH4(g) → C2H5* + 1.5 H2(g)", "its_energy_eV": {"covered": {"rev-vdW-DF2": 1.11, "r²SCAN+rVV10": 1.08, "optB88-vdW": 1.12, "RPBE": 2.52, "range": "1.44 eV, 99% of their mean size (0.04 eV without RPBE)", "signs": "agree"}, "clean": {"rev-vdW-DF2": 0.4, "r²SCAN+rVV10": 0.38, "optB88-vdW": 0.49, "RPBE": 1.32}}, "rise_from_the_clean_face_eV": {"rev-vdW-DF2": 0.7, "r²SCAN+rVV10": 0.7, "optB88-vdW": 0.63, "RPBE": 1.2, "range": "0.57 eV, 71% of their mean size (0.07 eV without RPBE)", "signs": "agree"}, "in_rev-vdW-DF2": {"bonded": "C to 3 Mo; C to 1 Mo; H to 1 Mo", "bonded_on_the_clean_face": "C to 3 Mo; H to 1 Mo (×3); C to 1 Mo", "bonds_to_the_slab_Å": {"C1–Mo(s)": [2.23, 2.49, 2.57], "C4–Mo(s)": [2.56], "H7–Mo(s)": [2.11]}, "own_bonds_Å": {"C1–H2": 1.1, "C1–H3": 1.13, "C1–C4": 1.52, "C4–H5": 1.1, "C4–H6": 1.1, "C4–H7": 1.15}, "bader_charge_e": -0.52, "bader_charges_e": {"C1": -0.42, "H2": 0.0, "H3": -0.04, "C4": -0.04, "H5": 0.01, "H6": 0.01, "H7": -0.05}, "work_function_eV": {"the_layer_alone": 3.07, "with_it": 2.93}, "wavenumbers_cm-1": "144 183 213 251 290 436 593 915 948 1012 1141 1153 1286 1314 1375 1486 2362 2649 2915 2942 2999", "to_the_nearest_spectators_Å": ["H5–H(l) 1.95", "H3–H(l) 2.09", "H2–N(l) 2.13"], "structure_Å": "C1 0.00 0.00 1.50; H2 -0.99 -0.35 1.84; H3 0.03 1.10 1.76; C4 1.05 -0.77 2.29; H5 1.66 -0.11 2.93; H6 0.62 -1.57 2.89; H7 1.84 -1.29 1.63; Mo(s) -1.77 -0.89 -0.13; Mo(s) 1.01 -0.89 -0.27; Mo(s) 0.04 1.65 -0.35; H(l) 3.61 -0.04 3.00; H(l) -1.50 2.45 2.19; N(l) -3.08 -0.73 1.66"}, "run_times": ["a search for a fragment's layers with the learned potential PET-MAD (136 atoms): 2,316 s on 16 vCPUs (AMD EPYC).", "anneals by molecular dynamics, and relaxations with a learned potential, and not DFT (109 atoms): 113 s on one shared H100.", "relaxations with a learned potential, and not DFT, 2 runs (109 to 116 atoms): 2 s each on one shared H100.", "rev-vdW-DF2 relaxation of a slab in our DFT code, 8 runs (109 to 116 atoms): 74 to 210 s each on 16 vCPUs (AMD EPYC, Intel Xeon).", "rev-vdW-DF2 single point on a slab in our DFT code, with a search for lower electronic states, 3 runs (109 to 116 atoms): 50 to 728 s each on 16 vCPUs (AMD EPYC, Intel Xeon).", "a search for a fragment's poses with the learned potential PET-MAD (71 atoms): 98 s on 16 vCPUs (AMD EPYC).", "a search for a fragment's poses among spectators with the learned potential PET-MAD (116 atoms): 516 s on 16 vCPUs (AMD EPYC).", "r²SCAN+rVV10 single point on a slab in our DFT code, with a search for lower electronic states, 2 runs (109 to 116 atoms): 133 to 243 s each on 16 vCPUs (AMD EPYC, Intel Xeon).", "optB88-vdW single point on a slab in our DFT code, with a search for lower electronic states, 2 runs (109 to 116 atoms): 53 to 125 s each on 16 vCPUs (AMD EPYC, Intel Xeon).", "RPBE single point on a slab in our DFT code, with a search for lower electronic states, 2 runs (109 to 116 atoms): 45 to 152 s each on 16 vCPUs (AMD EPYC, Intel Xeon).", "rev-vdW-DF2 force constants of an adsorbate by finite differences in our DFT code, 2 runs (116 atoms): 320 to 757 s each on 16 vCPUs (AMD EPYC, Intel Xeon)."]}